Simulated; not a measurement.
{"formula": "RhIr2Te6", "space_group": "C2/m", "property": "electric field gradients and quadrupole couplings", "method": {"name": "r²SCAN", "program": "dft", "known_error": "These runs use's own PAW data, which differ from the ground state's."}, "notes": ["The gradients are for atoms at rest. Vzz is the tensor's principal value of largest size. A coupling is the size of eQVzz/h, for the isotope's tabulated quadrupole moment Q (Stone, IAEA, INDC(NDS)-0833, 2021). A site's number counts its element's sites in the structure's order.", "Spin–orbit coupling is left out, which can move the gradients at and beside Ir and Te. In our tests it moved some heavy elements' by next to nothing, and Bi's in Bi₂Se₃ by over half."], "caution": "Some of these results are doubtful; see the notes after them.", "values": {"sites": {"Rh": {"Vzz_1e21_V_per_m2": 2.14, "asymmetry": 0.73}, "Ir": {"Vzz_1e21_V_per_m2": -10.4, "asymmetry": 0.67, "Vzz_axis": "along b", "isotope": "191Ir", "quadrupole_coupling_size_MHz": 205, "highest_NQR_line_MHz": 110}, "Te1": {"Vzz_1e21_V_per_m2": 13.2, "asymmetry": 0.18}, "Te2": {"Vzz_1e21_V_per_m2": 24.2, "asymmetry": 0.27}, "Te3": {"Vzz_1e21_V_per_m2": 29.6, "asymmetry": 0.37}}}, "structure": {"cell": {"a": 20.03, "b": 4.027, "c": 5.412, "beta": 90.28}, "sites": [["Rh", "2a", 0, 0, 0], ["Ir", "4i", 0.3407, 0, 0.5064], ["Te", "4i", 0.1205, 0, 0.2114], ["Te", "4i", 0.2184, 0, 0.7371], ["Te", "4i", 0.4561, 0, 0.2814]], "relaxed_in": "r²SCAN", "starting_structure": "a calculated one, made by putting other elements into a structure from the Materials Project or the Crystallography Open Database and relaxing it with the learned potential PET-OMat"}, "ground_state": {"method": "r²SCAN", "program": "dft", "energy_above_hull_meV_per_atom": 2, "magnetic_order": "none"}, "notes_on_the_results": {"notes": ["By Löwdin's projections in the DFT code, Ir's d orbitals hold 8.14 electrons, and dxy + dx²−y² − (dxz + dyz)/2 − dz² is +0.02, with z along the axis of Vzz. These counts move charge from anions to cations, so they compare only between sites with like neighbours, and to about 0.03 electron. A positive imbalance makes Vzz more positive, but uneven p orbitals, which aren't counted, often outweigh it.", "The gradient at Ir is less sure than the known error says.", "At Rh, Te1, Te2 and Te3, a coarser mesh of k-points may change the gradient by up to a quarter, or by 0.04 × 10²¹ V/m² where it is small."]}, "run_times": {"this_property": ["r²SCAN single point with electric field gradients (9 atoms, 1,760 k-points): 86 s on 16 vCPUs (Intel Xeon).", "r²SCAN single point with electric field gradients on a coarser k-mesh as a check (9 atoms, 960 k-points): 2.5 min on 4 vCPUs (Intel Xeon).", "r²SCAN single point (9 atoms, 400 k-points): 14 s on 16 vCPUs (AMD EPYC).", "Together these used 37 vCPU-minutes."]}}